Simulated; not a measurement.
{"formula": "MgMoO4·H2O", "space_group": "P-1", "property": "point defect", "of": {"defect": "Nb on Mo's site"}, "method": {"name": "r²SCAN supercell at one k-point, searched from several starting structures in PBEsol, corrected for its size, and set against HSE06's band edges", "program": "VASP 6.6.1, with our DFT code for the band edges and the permittivity, and pydefect 0.10.1 for the correction", "known_error": "Twenty-four acceptors' levels were 0.26 eV from measured ones on average, and mostly too deep; formation energies were 0.5 eV off for Schottky and Frenkel pairs, nearly all in halides, and a like calculation of neutral oxygen vacancies was 0.8 eV off."}, "notes": ["Charges from +3 to −1 were calculated, in a supercell of 90 atoms whose images lie 9.8 Å apart. There, at one mean-value k-point, away from Γ, VASP relaxed 16 defect structures with PBEsol, and then, with r²SCAN, the best at each charge that the defect held. A relaxation stops, often at its first step in the second functional, once it is predicted to gain under 4 meV more in the first or 8 meV in the second, and that gain is counted. One that runs out of steps may have up to 50 meV left. The size correction (after Kumagai and Oba) uses a static permittivity of 5.4 to 7.4 by axis.", "This Nb has no valence electron left to give once the defect's charge is −1, so at +1 the further holes are on the host's atoms. Only the nearest neighbours are listed, so longer bonds may be left out.", "The remaining notes are on the crystal's structure and ground state.", "In a wide-gap oxide of Ti, V, Nb, Ta, Mo or W, the gap in r²SCAN is typically 0 to 15% below the measured edge of absorption, by our tests."], "caution": "Some of these results are doubtful; see the notes after them.", "structure": {"cell": {"a": 5.656, "b": 5.832, "c": 6.889, "alpha": 100.8, "beta": 95.12, "gamma": 106.34}, "sites": [["Mg", "2i", 0.1405, 0.2092, 0.1937], ["Mo", "2i", 0.2449, 0.3787, 0.7489], ["O", "2i", 0.1202, 0.1386, 0.8758], ["O", "2i", 0.1428, 0.2687, 0.4944], ["O", "2i", 0.1425, 0.6342, 0.8303], ["O", "2i", 0.4085, 0.0295, 0.2173], ["O", "2i", 0.4243, 0.5292, 0.2066], ["H", "2i", 0.3691, 0.8525, 0.1895], ["H", "2i", 0.424, 0.9057, 0.8126]], "relaxed_in": "r²SCAN", "starting_structure": "a measured one from the Crystallography Open Database"}, "values": {"stable_charges": null, "transition_levels": null}, "ground_state": {"method": "r²SCAN", "program": "our DFT code", "energy_above_hull_meV_per_atom": 0, "magnetic_order": "none"}, "notes_on_the_results": {"notes": ["The band edges are HSE06's, by our DFT code, 5.7 eV apart. Aligned by the mean electrostatic potential, HSE06's valence-band top lies 0.74 eV below r²SCAN's, and its conduction-band bottom 0.38 eV above r²SCAN's, whose gap is 4.57 eV with the supercell's settings. Unless it is said below, a deep level stays put while those edges move, so its depth changes by that edge's shift.", "The defect's levels aren't settled, since at a charge of +2 the whole cell rearranged. Started from the same rearrangement, the perfect supercell gains nothing that matters in PBEsol, so the rearrangement is the defect's own, and reaches too far for this cell.", "The study goes on without counting those runs of the defect, so none of the numbers below is settled. That leaves no calculated state at a charge of +2, though one there may be stable. It may lie far lower, so any formation energy below may be far too high, and any charge beyond those that were calculated is a guess. As the Fermi level rises through the gap, the defect's charge goes from +1 to 0, then −1. (+1/0) lies 1.56 eV above the valence-band top and 4.14 eV below the conduction-band bottom. (0/−1) lies 1.70 eV above the valence-band top and 3.99 eV below the conduction-band bottom. A missing state could only deepen the acceptor level.", "At a charge of −1, it has 4 O at 1.82 to 1.91 Å, where Mo had 4 O at 1.73 to 1.80 Å, and one H atom has moved 0.9 Å off its site. At a charge of 0, with one unpaired electron and 75% of the atoms' spin on two O, it has 4 O at 1.85 to 1.91 Å, where Mo had 4 O at 1.73 to 1.80 Å, and one H atom has moved 0.8 Å off its site. At a charge of +1, it has 5 O at 1.82 to 2.08 Å, where Mo had 4 O at 1.73 to 1.80 Å, and lies 0.7 Å off the site, and one O atom has moved 1.5 Å off its site, and two O have formed a bond of 1.49 Å.", "Formation energy, not settled: 2.17 eV with the Fermi level in mid-gap (1.76 eV at the valence-band top and −0.68 eV at the conduction-band bottom), under the conditions of growth that favour the defect most, with chemical potentials, counted from the elements at 0 K, of −7.59 eV for Nb and −5.49 eV for Mo, in equilibrium with O₂ gas at 1000 K and 1 bar, solid H₂O from the Materials Project, solid MgNb₂O₆ from the Materials Project and solid Mg₃Mo₂O₈(OH)₂ (structure by analogy). Where the energy is below zero, the defect would form until it had moved the Fermi level.", "At a charge of 0 the defect can capture an electron from the conduction-band bottom, which frees 3.99 eV. Its luminescence isn't settled, since its levels aren't, so these numbers are only for information. The atoms then move, by 2.9 amu^½ Å in mass-weighted distance, and give 1.04 eV to phonons, so the emission peaks at 2.95 eV. Of that relaxation, 0.37 eV is the correction for the cell's size, mostly for the ions' polarisation beyond it. The motion and its forces are only those within the cell. By the forces that set off that motion, the phonons' mean energy is 78 meV, and so the Huang–Rhys factor is 13. That makes the band 0.67 eV wide at half its height in the cold, and 0.70 eV at 300 K. The two states' parabolas cross 2.1 eV up, which is the classical barrier to capture without light. Any error in HSE06's gap passes into these energies.", "At a charge of +2 and −1 at least one starting structure didn't settle, or rearranged the whole cell, and is left out. Where Nb has a partly filled d or f shell, its levels are less sure, since r²SCAN misplaces such a shell.", "These further numbers aren't settled. A state at a charge of +2 isn't counted, since the whole cell rearranged. If it is counted, then by r²SCAN's own states, at +3, +2, +1, 0 and −1, (+2/+1) lies 1.08 eV above the valence-band top."]}, "run_times": {"this_property": ["Our DFT code, r²SCAN single point (18 atoms, 48 k-points): 9 s on 4 vCPUs (AMD EPYC).", "Our DFT code, HSE06 single point with band energies (18 atoms, 30 k-points, bands at 4 k-points): 66 s on 16 vCPUs (AMD EPYC).", "Our DFT code, r²SCAN single point with band energies (18 atoms, 100 k-points, bands at 4 k-points): 9 s on 16 vCPUs (AMD EPYC).", "Our DFT code, r²SCAN DFPT Γ-point phonons, permittivity and Born charges with their ground state (18 atoms, 48 k-points, further k-points of its own for the field's response): 34 s on 16 vCPUs (AMD EPYC).", "pydefect, finite-size charge corrections, 17 runs: 2 to 3 s each on 4 vCPUs, summing to 40 s.", "Its runs, timed or not, include those on the perfect crystal, and any on an element, but not those behind its hull of competing phases."]}}